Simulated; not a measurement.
{"formula": "BaTb2Te4", "space_group": "Pnma", "property": "Bader charges", "method": {"name": "r²SCAN+rVV10, with Bader's analysis of the density", "program": "our DFT code", "known_error": "In our tests on ten compounds of lanthanides with 4f in the core, our DFT code's charge on the lanthanide was 0.03 to 0.08 e higher than VASP's, and no other element's differed by more."}, "notes": ["A Bader charge is not an oxidation state: in a salt it's usually smaller, and in an alloy it also counts how the atoms share the space.", "Our own script averages the atoms' charges, and gives any maximum of the density on a bond between two like atoms of a non-metal or metalloid to those atoms.", "The values leave out spin–orbit coupling.", "The remaining notes are on the crystal's structure and ground state.", "Tb is calculated as trivalent, with its 4f electrons held in the core, so their moment and levels are left out. Its PAW file is pslibrary's, regenerated with an added f projector that was set by agreement with VASP.", "Without spin–orbit coupling, a narrow gap in r²SCAN+rVV10 of a compound of Sb, Te, Hg or Tl can be too wide as well as too narrow.", "With spin–orbit coupling a gap in r²SCAN+rVV10 is usually too narrow, so it needn't be nearer the real one than the gap without.", "The ground state's values with spin–orbit coupling are our DFT code's without it, plus the changes that VASP finds in r²SCAN, since our DFT code can't add it with our PAW files that hold 4f electrons in the core."], "caution": "The crystal's structure or ground state is in some doubt; see the notes after the results.", "structure": {"cell": {"a": 13.714, "b": 4.462, "c": 16.214}, "sites": [["Ba", "4c", 0.2387, 0.25, 0.1694], ["Tb", "4c", 0.0598, 0.25, 0.3909], ["Tb", "4c", 0.0812, 0.25, 0.9035], ["Te", "4c", 0.0911, 0.25, 0.5769], ["Te", "4c", 0.2952, 0.25, 0.8382], ["Te", "4c", 0.3718, 0.25, 0.5291], ["Te", "4c", 0.4731, 0.25, 0.2839]], "relaxed_in": "r²SCAN+rVV10", "starting_structure": "a measured one from the Crystallography Open Database"}, "values": {"mean_charges_e": {"Ba": 1.42, "Tb": 1.78, "Te": -1.25}, "mean_basin_volumes_Å3": {"Ba": 28.6, "Tb": 18.4, "Te": 45.7}}, "ground_state": {"method": "r²SCAN+rVV10", "program": "our DFT code", "energy_above_hull_meV_per_atom": 0, "magnetic_order_without_4f_moments": "none"}, "notes_on_the_results": {"notes": ["The remaining notes are on the crystal's structure and ground state.", "The ground state's band edges weren't searched for again with spin–orbit coupling, so its gap with that may be too wide."]}, "run_times": {"this_property": ["Our DFT code, r²SCAN+rVV10 single point with Bader charges (28 atoms, 60 k-points): 37 s on 16 vCPUs (AMD EPYC)."]}}